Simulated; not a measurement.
{"subject": "Diffusion of one B adatom on Nb(110)", "series": ["Adatoms on Nb(110), in which the adatom changes", "B adatoms on metals' bcc (110) faces, in which the substrate's metal changes"], "substrate": "The cell has Nb₆₄ and one adatom, in 11.41 × 11.41 Å at 109°, and is 22.5 Å high. It was cut from the bcc crystal (a = 3.294 Å in r²SCAN+rVV10), with close-packed rows along x, and its lowest 32 atoms are held. The clean slab was relaxed in each semilocal method, also from one random shake, which found nothing lower by over 0.02 eV. No other reconstruction was tried, whatever the real face does.", "method": {"r²SCAN+rVV10": "Plane-wave PAW in the DFT code, with a cutoff of 450 eV (the middle of a smooth one), 3 × 3 k-points centred on Γ, Gaussian smearing of 0.15 eV extrapolated to zero, and a dipole correction. Sites and saddles were run without spin, unless a test of each found a lower magnetic state. Each site and saddle is converged to 0.03 eV/Å on DFT's own forces, and each saddle's DFT curvature along its path is negative or nearly zero, unless a doubt says otherwise. Forces had an SCF tolerance of 1e-6 eV an atom, which is looser than the default. Each energy had the default, and the program's search for lower electronic states.", "PBEsol": "Converged in the same way at its own lattice constant (-0.7%), with a cutoff of 420 eV. Its points began at r²SCAN+rVV10's, and it had no search of its own for other sites or paths.", "RPBE": "Converged in the same way at its own lattice constant (+1.1%), with a cutoff of 420 eV. Its points began at r²SCAN+rVV10's, and it had no search of its own for other sites or paths.", "search": "The learned potential PET-MAD-S v1.6.0 and then PET-OMat-S v1.0.0, corrected to this case's 14 r²SCAN+rVV10 points, proposed the structures. From 6 unlike places it found 1 site and traced 2 paths between sites. Exchange with the surface's atoms isn't covered. Every energy here is DFT's, but which sites a saddle joins, and the stability of each point in other directions, rest on that corrected potential.", "left_out": "The energies have no zero-point or thermal part, and no spin–orbit coupling. The cell is neutral, and the surface has no defects but those named."}, "known_errors": ["Against 87 measured barriers on flat faces, mostly of metals, r²SCAN+rVV10's median error is 26% (0.08 eV), more often too high than too low, which misses our mark of 20%. Between cases that share an adatom or a substrate and differ by over 0.1 eV, it has the right order in 169 of 186 pairs, with a mean error of 47% of the mean difference. The measurements have errors too, and those of different laboratories sometimes differ severalfold. On the 67 that all three have, the median errors are 25% in r²SCAN+rVV10, 26% in PBEsol and 19% in RPBE.", "Against 26 measured adsorption energies of metal atoms, nearly all on metals, r²SCAN+rVV10's median error is 26% (0.53 eV; always guessing the measured median gives 15%), and it binds too strongly in 21. That misses our mark of 10%.", "A harder search from other starts, begun on another potential, was made for 24 random cases of this sort. It changed none of 31 barriers by over 0.03 eV, and 2 more had a value in only one of the searches. Rearranged structures are only met by chance, and it met one over 0.1 eV below the usual search's lowest in 1 of those cases. In one its lowest site was 1.6 eV (20%) higher.", "In 15 random cases on flat metals, two more layers with a finer k-mesh and more vacuum changed barriers by a mean of 0.01 eV (2% of their mean size) and at most 0.03 eV, and adsorption energies by a mean of 0.04 eV (1% or less of their mean size) and at most 0.14 eV. In 1 case the larger cell gave no barrier. In one more the two cells' lowest sites were unlike structures, 2.8 eV apart.", "In 11 random cases on flat metals, a wider cell changed barriers by a mean of 0.01 eV (3% of their mean size) and at most 0.07 eV, and adsorption energies by a mean of 0.04 eV (1% of their mean size) and at most 0.11 eV. In one more the two cells' lowest sites were unlike structures, 1.1 eV apart."], "meanings": "An adsorption energy is from the clean slab and the free atom, and is negative where the atom binds. A barrier for hopping is the highest saddle on the lowest route that was found from the adatom's lowest site to a copy of it, less that site's energy. A structure counts as rearranged, and not as a site, if an atom of the slab has left its place, or if the adatom lies over 2 Å below where it would touch the slab from above (by covalent radii).", "doubts": ["Some of these results are doubtful; see the notes after them."], "energies_eV": {"barrier for hopping, in the easiest direction": {"r²SCAN+rVV10": 1.176, "PBEsol": 1.199, "RPBE": 1.17}, "adsorption energy": {"r²SCAN+rVV10": -6.201, "PBEsol": -6.4, "RPBE": -5.728}, "adsorption energy in the rearranged structure": {"r²SCAN+rVV10": -6.435}}, "agreement_between_methods": ["The barrier for hopping spans 0.029 eV among these 3 methods, or 2% of their mean size.", "The adsorption energy spans 0.672 eV among these 3 methods, or 11% of their mean size.", "They agree on the sign of each energy that more than one of them gives."], "routes_in_r²SCAN+rVV10": {"barrier for hopping, in the easiest direction": "Routes of this height span the whole plane. On the corrected potential one of them has 1 move, of 2.9 Å, and advances by (2.9, 0.0) Å."}, "sites_and_saddles_in_r²SCAN+rVV10": {"lowest site": {"place": "a long bridge (the lattice's own site)", "nearest_neighbours_A": "2 Nb at 2.13, 2 Nb at 2.29, 1 Nb at 2.55", "height_over_the_clean_slab's_outermost_atom_A": 0.43, "most_displaced_atom_of_the_slab": "Nb, by 0.46 Å", "adatom's_Bader_charge_e": -1.34, "adatom's_Hirshfeld_moment_muB": 0.0, "change_in_the_work_function_eV": 0.06, "atoms_around_the_adatom_A": "B 0.00 0.00 0.00; Nb 1.21 1.71 -0.37; Nb -1.21 -1.71 -0.37; Nb 1.84 -1.30 -0.42; Nb -1.84 1.30 -0.42; Nb 0.00 0.00 -2.55; Nb 2.85 0.02 -2.64; Nb 0.93 -2.69 -2.64; Nb -0.94 2.69 -2.64; Nb -2.85 -0.02 -2.64; Nb 3.92 1.36 -0.42; Nb 0.02 -4.15 -0.42; Nb -0.03 4.15 -0.42; Nb -3.92 -1.36 -0.42"}, "saddle of the hop": {"energy_over_the_lowest_site_eV": 1.176, "place": "a short bridge", "nearest_neighbours_A": "2 Nb at 2.12", "height_over_the_clean_slab's_outermost_atom_A": 1.26, "most_displaced_atom_of_the_slab": "Nb, by 0.25 Å", "adatom's_Bader_charge_e": -0.95, "adatom's_Hirshfeld_moment_muB": 0.0, "change_in_the_work_function_eV": 0.1, "adatom's_rough_share_of_the_motion_along_the_path": 0.91, "atoms_around_the_adatom_A": "B 0.00 0.00 0.00; Nb -0.59 1.55 -1.32; Nb 0.59 -1.55 -1.32; Nb 2.20 1.28 -1.12; Nb -2.20 -1.28 -1.13; Nb 1.43 0.01 -3.48; Nb -1.43 -0.01 -3.48; Nb 3.41 -1.40 -1.25; Nb -3.40 1.40 -1.25"}, "rearranged structure": {"energy_over_the_lowest_site_eV": -0.233, "place": "beneath the surface", "nearest_neighbours_A": "1 Nb at 2.10, 1 Nb at 2.18, 2 Nb at 2.25, 2 Nb at 2.31", "height_over_the_clean_slab's_outermost_atom_A": -0.8, "most_displaced_atom_of_the_slab": "Nb, by 0.81 Å", "adatom's_Bader_charge_e": -1.57, "adatom's_Hirshfeld_moment_muB": 0.0, "change_in_the_work_function_eV": -0.1, "atoms_around_the_adatom_A": "B 0.00 0.00 0.00; Nb 1.29 -0.91 1.37; Nb -1.22 0.86 -1.59; Nb -2.03 -0.52 0.81; Nb -0.18 2.09 0.81; Nb -0.06 -1.90 -1.31; Nb 1.77 0.68 -1.31; Nb -1.02 -3.28 0.82; Nb 2.75 2.05 0.82; Nb 2.78 -1.97 -1.40; Nb -2.97 -1.92 -1.42; Nb 0.82 3.44 -1.42; Nb -3.05 2.16 0.83; Nb 0.82 -0.58 -3.77; Nb 1.90 -3.42 0.85; Nb 3.86 -0.65 0.85"}}, "clean_surface": {"work_function_eV": {"r²SCAN+rVV10": 4.67, "PBEsol": 4.6, "RPBE": 4.35}, "top_layer's_d_band_centre_from_the_Fermi_level_eV": {"r²SCAN+rVV10": {"Nb": 0.98}}}, "free_atom": {"moment_muB": {"r²SCAN+rVV10": 1.0, "PBEsol": 1.0, "RPBE": 1.0}}, "notes_on_the_results": {"doubts": ["The search met a structure in which the atom has gone beneath the surface, or displaced or reacted with its atoms, and which is 0.23 eV lower in r²SCAN+rVV10. So any barriers are those of a metastable adatom, and the barrier to that structure, which wasn't calculated, may be lower.", "In r²SCAN+rVV10 a path between sites that is lower than the hop leads down into a rearranged structure, on the corrected potential. It wasn't counted as a hop, so the atom may well sink or react before it hops, and no rates are given."]}, "run_times": ["r²SCAN+rVV10 relaxation of a bulk metal in the DFT code (1 atoms): 10 s on 8 vCPUs (AMD EPYC).", "r²SCAN+rVV10 relaxation of a clean slab (64 atoms): 424 s on 16 vCPUs (AMD EPYC).", "search for sites and paths on the learned potential PET-MAD-S v1.6.0 (65 atoms): 100 s on 8 vCPUs (Intel Xeon).", "r²SCAN+rVV10 single points that steer the search in the DFT code, 2 runs (65 atoms): 10 to 17 s each on one H100.", "search for sites and paths on the learned potential PET-OMat-S v1.0.0, corrected to the DFT points so far, 3 runs (65 atoms): 101 to 184 s each on 8 vCPUs (Intel Xeon).", "r²SCAN+rVV10 points that settle a minimum, and its search for lower states, in the DFT code, 2 runs (65 atoms): 44 to 59 s each on one H100.", "r²SCAN+rVV10 points that settle a saddle, and its search for lower states, in the DFT code (65 atoms): 44 s on one H100.", "r²SCAN+rVV10 single point of a clean slab, with the search for lower states, in the DFT code (64 atoms): 1,320 s on 16 vCPUs (Intel Xeon).", "r²SCAN+rVV10 states of a free atom in the DFT code (1 atoms): 117 s on 8 vCPUs (AMD EPYC).", "r²SCAN+rVV10 single points for the adatom's vibrations in the DFT code, 2 runs (65 atoms): 19 to 21 s each on one H100.", "PBEsol relaxation of a bulk metal in the DFT code (1 atoms): 8 s on 8 vCPUs (AMD EPYC).", "PBEsol relaxation of a clean slab, 2 runs (64 atoms): 22 to 318 s each on 16 vCPUs (AMD EPYC).", "PBEsol single point of a clean slab, with the search for lower states, in the DFT code (64 atoms): 333 s on 16 vCPUs (AMD EPYC).", "PBEsol states of a free atom in the DFT code (1 atoms): 43 s on 8 vCPUs (AMD EPYC).", "PBEsol points that settle a minimum, and its search for lower states, in the DFT code (65 atoms): 28 s on one H100.", "PBEsol points that settle a saddle, and its search for lower states, in the DFT code (65 atoms): 33 s on one H100.", "RPBE relaxation of a bulk metal in the DFT code (1 atoms): 8 s on 8 vCPUs (AMD EPYC).", "RPBE relaxation of a clean slab, 2 runs (64 atoms): 37 to 348 s each on 16 vCPUs (AMD EPYC).", "RPBE single point of a clean slab, with the search for lower states, in the DFT code (64 atoms): 356 s on 16 vCPUs (AMD EPYC).", "RPBE states of a free atom in the DFT code (1 atoms): 189 s on 8 vCPUs (Intel Xeon).", "RPBE points that settle a minimum, and its search for lower states, in the DFT code (65 atoms): 31 s on one H100.", "RPBE points that settle a saddle, and its search for lower states, in the DFT code (65 atoms): 27 s on one H100."]}